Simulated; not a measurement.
{"formula": "Sc3CrS6", "space_group": "R-3", "property": "magnetic ordering temperature, exchange couplings and magnons", "method": {"name": "r²SCAN fit to collinear orders' energies, with a classical Monte Carlo", "program": "The DFT code and UppASD 6.0.2", "known_error": "On insulators in our tests, it came within a quarter of the measured ordering temperature for 8 of 17, and was mostly too high."}, "notes": ["The couplings are from the energies of collinear orders, with the relaxed crystal held. 12 runs were made, in cells of up to 40 atoms. The k-meshes have 12 to 32 points.", "The Curie–Weiss temperature is much rougher than an ordering temperature, and can have the wrong sign where couplings compete.", "A coupling's neighbours are the number of such pairs that an atom of its first site has, on average.", "With the same couplings, quantum spins S would have mean-field and Curie–Weiss temperatures (S + 1)/S times as large as these classical ones.", "For Cr, Mn, Fe and Ni, r²SCAN's couplings are about 1.2 to 2.2 times too strong (judging by Alaei et al., arXiv:2504.15764). Classical spins order too low, which partly hides that in the temperature.", "The remaining notes are on the crystal's structure and ground state.", "r²SCAN can choose the wrong magnetic order, or give one to a crystal that really has none."], "caution": "The crystal's structure or ground state is in some doubt; see the notes after the results.", "values": {"curie_temperature_K": 18, "mean_field_temperature_K": 28, "curie_weiss_temperature_K": 28, "model_keeps_the_order": true, "magnon_bandwidth_meV": 10, "spin_wave_stiffness_meV_Å2": 21, "exchange_stiffness_pJ_per_m": 0.12, "mean_spins_with_what_they_induce_μB": {"Cr": 3.0}, "chief_couplings": [{"pair": "Cr–Cr", "distance_Å": 6.38, "neighbours": 6, "J_meV": -0.09}, {"pair": "Cr–Cr", "distance_Å": 6.81, "neighbours": 6, "J_meV": 1.36}, {"pair": "Cr–Cr", "distance_Å": 9.33, "neighbours": 6, "J_meV": -0.08}]}, "structure": {"cell": {"a": 6.378, "c": 17.191}, "sites": [["Sc", "3a", 0, 0, 0], ["Sc", "6c", 0, 0, 0.3163], ["Cr", "3b", 0, 0, 0.5], ["S", "18f", 0.0149, 0.3151, 0.5835]], "relaxed_in": "r²SCAN", "starting_structure": "a calculated one from the Alexandria database"}, "ground_state": {"method": "r²SCAN", "program": "dft", "energy_above_hull_meV_per_atom": 54, "magnetic_order": "ferromagnetic"}, "notes_on_the_results": {"notes": ["They are fitted to E = −Σ J e·e over pairs of unit vectors, so a positive J favours parallel spins. There are 3 couplings, out to 9.3 Å, which take in those of longer bonds. The fit misses the energies by 0.03 meV per spin, where those energies span 7.7 meV per spin.", "All of one atom's couplings add up to: Cr +7.13 meV.", "In the model this order is stable against every small turn, so no spiral, canting or other order lies lower.", "The magnons are from linear spin-wave theory without anisotropy. Their stiffness is the geometric mean of three principal values that run from 10 to 84 meV Å².", "The remaining notes are on the crystal's structure and ground state.", "Without a U, the gap in r²SCAN of a compound with moments on an open d shell can be several times too narrow."]}, "run_times": {"this_property": ["r²SCAN single point, 10 runs (spin-polarised): from 8 s (20 atoms, 24 k-points) to 21 s (40 atoms, 12 k-points) on 16 vCPUs (AMD EPYC), summing to 2.2 min.", "r²SCAN single point, 2 runs (20 atoms, 32 k-points, spin-polarised): 15 to 19 s each on 4 vCPUs (AMD EPYC).", "UppASD, classical Heisenberg Monte Carlo temperature scan with the model's ground state and spin waves (1 spin and 9 couplings per cell, supercells of some thousands of spins): 18 s on 16 vCPUs (AMD EPYC).", "Together these used 42 vCPU-minutes."]}}